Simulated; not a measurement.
{"formula": "GaAl7N8", "space_group": "Cm", "property": "a dopant's or impurity's charge states, levels and formation energy", "of": {"defect": "interstitial Mg"}, "series": ["Guests between the atoms in GaAl7N8 (Cm)", "Mg between the atoms in different crystals"], "results": {"r²SCAN": {"method": {"name": "r²SCAN supercell at one k-point, searched from several starting structures in PBEsol, corrected for its size, and set against HSE06's band edges, with the energies of the states that are stable or nearly so from a larger supercell of 128 atoms", "program": "VASP 6.6.1 for the supercells and the alignment of the band edges, and our DFT code for the host's permittivities, gap in HSE06 and competing phases, with our own scripts for the search, the relaxations and the size correction", "known_error": "As it's run here, against 10 measured levels of interstitials (all in Si or Ge), this method was 0.08 eV off on average, or 7% of the gap (18% at worst), where guessing mid-gap is 27% off. Any that it didn't find in the gap (2) count as at its edge. That passed our mark. The tests of the method as it's run here weren't blind: the calculation, and our rules for which values count, were refined after results on those cases had been seen, though nothing was fitted to them. Formation energies were checked only for 8 interstitial 3d metals in Si, and were 0.43 eV (16%) from measured ones on average, and mostly too low.", "formation_energies": "They are VASP's, all raised by 0.02 eV, which is our DFT code's difference from it on single points at a charge of +2, each with its own elements. That is because VASP's PAW files here are lighter."}, "values": {"host_band_gap_in_HSE06_eV": 5.23, "stable_charges": [2, 0], "further_charges_may_be_stable": true, "transition_levels": [{"charges": "+2/0", "above_valence_band_eV": 4.16, "below_conduction_band_eV": 1.07}], "formation_energy_with_fermi_level_at_valence_band_top_eV": {"+2": -0.34, "0": 7.99}, "formation_energy_with_fermi_level_in_mid_gap_eV": 4.89, "growth_for_these_energies": {"favours_the_defect": "most", "chemical_potentials_from_elements_at_0_K_eV": {"Mg": -0.71}, "in_equilibrium_with": ["solid GaN from the Materials Project", "solid MgGa₂N₂ (structure from our own calculations)"]}}, "bader_charges": {"method": "Bader's partition of r²SCAN's density in our DFT code, on VASP's structures and spins, in units of e. They are usually much smaller than formal charges.", "by_the_cell's_charge": {"+2": {"guest": 1.67, "nearest_neighbours": [{"element": "Al", "count": 3, "mean_charge": 2.48, "in_the_perfect_crystal": 2.5}, {"element": "N", "count": 6, "mean_charge": -2.4, "in_the_perfect_crystal": -2.39}]}, "0": {"guest": 1.67, "nearest_neighbours": [{"element": "Ga", "count": 1, "mean_charge": 0.28, "in_the_perfect_crystal": 1.65}, {"element": "N", "count": 4, "mean_charge": -2.46, "in_the_perfect_crystal": -2.34}]}, "−2": {"guest": 1.67, "nearest_neighbours": [{"element": "Ga", "count": 1, "mean_charge": -0.71, "in_the_perfect_crystal": 1.65}, {"element": "N", "count": 4, "mean_charge": -2.49, "in_the_perfect_crystal": -2.34}]}}}, "second_code": {"method": "Our DFT code repeated the stable states in r²SCAN as single points on VASP's structures and spins, with its own PAW files and its own energies of the elements. It then searched each for a lower electronic state, with the spin free and the atoms held. The structures, the band edges, any change in a larger supercell and any hydrogen-like estimate are taken from the first calculation, so those aren't checked.", "levels_above_valence_band": {"(+2/0)": {"VASP_eV": 4.16, "dft_eV": 4.17, "difference_as_percent_of_the_gap": 0.3}}, "formation_energy_from_the_elements_in_mid_gap": {"VASP_eV": 4.16, "dft_eV": 4.18, "difference_as_percent": 0.5}, "search_by_charge": {"+2": "It found no state more than 0.05 eV lower.", "0": "It found no state more than 0.05 eV lower.", "−2": "It found no state more than 0.05 eV lower."}}}, "HSE06": {"method": {"name": "HSE06 supercell at one k-point, with the atoms relaxed from where r²SCAN left them after a search in PBEsol, and corrected for its size, with r²SCAN's changes of energy in a larger supercell of 128 atoms", "program": "Our DFT code, after the semilocal runs in VASP 6.6.1, with our own scripts for the search, the relaxations and the size correction", "known_error": "As it's run here, against 9 measured levels of interstitials (all in Si or Ge), this method was 0.13 eV off on average, or 12% of the gap (28% at worst), where guessing mid-gap is 26% off. Any that it didn't find in the gap (2) count as at its edge. That missed our pass mark, since it lacked over a fifth of the levels. It gave no value for 1 more. The tests of the method as it's run here weren't blind: the calculation, and our rules for which values count, were refined after results on those cases had been seen, though nothing was fitted to them."}, "values": {"host_band_gap_eV": 5.23, "stable_charges": [2, 0], "further_charges_may_be_stable": true, "transition_levels": [{"charges": "+2/0", "above_valence_band_eV": 4.19, "below_conduction_band_eV": 1.04}]}}, "DD-RSH-CAM": {"method": {"name": "DD-RSH-CAM supercell at one k-point, with the atoms relaxed from where r²SCAN left them after a search in PBEsol, and corrected for its size, with r²SCAN's changes of energy in a larger supercell of 128 atoms", "program": "Our DFT code, after the semilocal runs in VASP 6.6.1, with our own scripts for the search, the relaxations and the size correction", "known_error": "As it's run here, against 9 measured levels of interstitials (all in Si or Ge), this method was 0.23 eV off on average, or 20% of the gap (54% at worst), and mostly too high, where guessing mid-gap is 26% off. Any that it didn't find in the gap (2) count as at its edge. That missed our pass mark, since it lacked over a fifth of the levels. It gave no value for 1 more. The tests of the method as it's run here weren't blind: the calculation, and our rules for which values count, were refined after results on those cases had been seen, though nothing was fitted to them."}, "values": {"host_band_gap_eV": 5.99, "stable_charges": [2, 0], "further_charges_may_be_stable": true, "transition_levels": [{"charges": "+2/0", "above_valence_band_eV": 4.86, "below_conduction_band_eV": 1.12}]}}}, "agreement": "The functionals r²SCAN, HSE06 and DD-RSH-CAM agree that this defect can turn positive (a donor level), and that it is stable at a charge of +2 and 0. A level counts here however deep it is, and needn't dope the crystal. Further charges may be stable in each. The one level that can be compared is (+2/0): r²SCAN, HSE06 and DD-RSH-CAM put it 80%, 80% and 81% of the way up their gaps, and differ by 1% of the gap. These results aren't independent: the hybrids start from r²SCAN's structures and spins, or from each other's, and try no other charge, and r²SCAN takes HSE06's band edges.", "formation_energy_from_the_elements_in_mid_gap": {"about": "The guest comes from its element at 0 K, and any atom that it replaces returns to its own, so no compound limits their chemical potentials. The Fermi level is in the middle of HSE06's gap, and each method has its own lowest charge there. The elements have r²SCAN's structures and magnetic orders in each method, but for weak moments and moves worth under 0.05 eV, and any change that r²SCAN found in a larger supercell is added in each. Unless it's noted otherwise, the r²SCAN and rev-vdW-DF2 values are VASP's, shifted by our DFT code's difference from it on single points in r²SCAN. The HSE06 value comes from the same code and supercells as its levels, with no dispersion forces. The rev-vdW-DF2 value comes from single points in VASP on r²SCAN's structures and spins, at each charge within 0.5 eV of the lowest in r²SCAN. HSE06's and rev-vdW-DF2's formation energies haven't been checked against measurements.", "r²SCAN": {"program": "VASP, shifted towards our DFT code", "charge": 2, "energy_eV": 4.18}, "HSE06": {"program": "our DFT code", "charge": 2, "energy_eV": 4.27, "by_charge_with_fermi_level_at_valence_band_top_eV": {"+2": -0.96, "0": 7.42}}, "rev-vdW-DF2": {"program": "VASP, shifted towards our DFT code", "charge": 2, "energy_eV": 4.26}, "agreement": {"on_the_sign": "they agree", "spread_eV": 0.09, "spread_as_percent_of_the_mean_size": 2}}, "explaining_quantities": {"about": "These are for the first supercell, and the charges that came out stable, except those whose energy is only an estimate. Each functional relaxes from the last one's structure, and stops once it's predicted to gain under 8 meV more (16 in r²SCAN, after its first step), so distances may be a few hundredths of an Å off its own minimum, or still the last one's. One k-point can split bonds that should be equal, by as much as 6% for a soft centre in a narrow gap, and so a splitting of that size doesn't show a real distortion. A guest's move off its site may be false too. Orbitals are Kohn–Sham ones at the supercell's one k-point, which misses the band edges, and count from that functional's own valence-band top with no correction for the cell's charge, so they aren't transition levels. The nearest atoms needn't all be bonded.", "host_band_edges_on_r²SCAN's_structure_with_the_mean_potentials_aligned": {"r²SCAN": {"valence_band_top_eV": 0.0, "conduction_band_bottom_eV": 4.48}, "HSE06": {"valence_band_top_eV": -0.63, "conduction_band_bottom_eV": 4.59}}, "host_static_permittivity_in_r²SCAN_principal_values": [8.0, 8.0, 9.3], "r²SCAN": {"moments_and_shares": "within VASP's atomic spheres", "by_charge": {"+2": {"nearest_atoms_Å": {"N": [2.01, 2.01, 2.03, 2.26, 2.27, 2.29], "Al": [2.28, 2.28, 2.29]}, "largest_move_of_a_host_atom_Å": 0.27, "the_cell's_moment_μB": 0, "highest_filled_orbital": {"eV": -0.27, "percent_on_the_guest": 0}, "lowest_empty_orbital": {"eV": 5.11, "percent_on_the_guest": 0}}, "0": {"nearest_atoms_Å": {"N": [1.96, 2.04, 2.04, 2.19], "Ga": [2.32]}, "largest_move_of_a_host_atom_Å": 1.63, "the_cell's_moment_μB": 0, "highest_filled_orbital": {"eV": 2.34, "percent_on_the_guest": 2}, "lowest_empty_orbital": {"eV": 5.09, "percent_on_the_guest": 2}}, "-2": {"is_settled": false, "nearest_atoms_Å": {"N": [2.05, 2.05, 2.05, 2.06], "Ga": [2.19], "Al": [2.55, 2.55]}, "largest_move_of_a_host_atom_Å": 1.07, "the_cell's_moment_μB": 2, "moment_on_the_guest_μB": -0.01, "highest_filled_orbital": {"eV": 3.42, "percent_on_the_guest": 0}, "lowest_empty_orbital": {"eV": 4.65, "percent_on_the_guest": 0}}}}, "HSE06": {"moments_and_shares": "Hirshfeld's and Voronoi's, in our DFT code", "by_charge": {"+2": {"nearest_atoms_Å": {"N": [2.01, 2.01, 2.02, 2.27, 2.28, 2.29], "Al": [2.28, 2.29, 2.29]}, "largest_move_of_a_host_atom_Å": 0.27, "the_cell's_moment_μB": 0, "highest_filled_orbital": {"eV": -0.27, "percent_on_the_guest": 0}, "lowest_empty_orbital": {"eV": 5.9, "percent_on_the_guest": 0}}, "0": {"nearest_atoms_Å": {"N": [1.97, 2.04, 2.04, 2.19], "Ga": [2.33]}, "largest_move_of_a_host_atom_Å": 1.66, "the_cell's_moment_μB": 0, "highest_filled_orbital": {"eV": 2.61, "percent_on_the_guest": 4}, "lowest_empty_orbital": {"eV": 5.94, "percent_on_the_guest": 4}}, "-2": {"is_settled": false, "nearest_atoms_Å": {"N": [2.05, 2.05, 2.06, 2.06], "Ga": [2.18], "Al": [2.54, 2.54, 2.56]}, "largest_move_of_a_host_atom_Å": 1.06, "the_cell's_moment_μB": 2, "moment_on_the_guest_μB": 0.04, "highest_filled_orbital": {"eV": 3.76, "percent_on_the_guest": 1}, "lowest_empty_orbital": {"eV": 5.36, "percent_on_the_guest": 2}}}}, "DD-RSH-CAM": {"moments_and_shares": "Hirshfeld's and Voronoi's, in our DFT code", "by_charge": {"+2": {"nearest_atoms_Å": {"N": [2.0, 2.01, 2.02, 2.27, 2.28, 2.29], "Al": [2.28, 2.28, 2.28]}, "largest_move_of_a_host_atom_Å": 0.27, "the_cell's_moment_μB": 0, "highest_filled_orbital": {"eV": -0.28, "percent_on_the_guest": 0}, "lowest_empty_orbital": {"eV": 6.75, "percent_on_the_guest": 1}}, "0": {"nearest_atoms_Å": {"N": [1.97, 2.04, 2.04, 2.18], "Ga": [2.34]}, "largest_move_of_a_host_atom_Å": 1.67, "the_cell's_moment_μB": 0, "highest_filled_orbital": {"eV": 2.86, "percent_on_the_guest": 4}, "lowest_empty_orbital": {"eV": 6.86, "percent_on_the_guest": 4}}, "-2": {"is_settled": false, "nearest_atoms_Å": {"N": [2.05, 2.05, 2.05, 2.06], "Ga": [2.18], "Al": [2.54, 2.54, 2.56]}, "largest_move_of_a_host_atom_Å": 1.06, "the_cell's_moment_μB": 2, "moment_on_the_guest_μB": 0.04, "highest_filled_orbital": {"eV": 3.99, "percent_on_the_guest": 1}, "lowest_empty_orbital": {"eV": 6.32, "percent_on_the_guest": 2}}}}}, "structure": {"host": {"relaxed_in": "r²SCAN", "relaxed_by": "our DFT code", "cell": {"a": 10.019, "b": 6.231, "c": 7.364, "beta": 132.87}, "sites": [["Ga", "2a", 0, 0, 0], ["Al", "2a", 0.0854, 0, 0.6667], ["Al", "2a", 0.5012, 0, 0.0005], ["Al", "2a", 0.5827, 0, 0.666], ["Al", "4b", 0.2511, 0.2502, 0.5008], ["Al", "4b", 0.3348, 0.2494, 0.1681], ["N", "2a", 0.3109, 0, 0.0007], ["N", "2a", 0.3929, 0, 0.6667], ["N", "2a", 0.8052, 0, 1], ["N", "2a", 0.8928, 0, 0.6602], ["N", "4b", 0.0613, 0.2506, 0.5008], ["N", "4b", 0.1471, 0.2548, 0.1709]], "starting_structure": "an ordered model of a disordered alloy, made by putting other elements into a structure from the Materials Project or the Crystallography Open Database and relaxing it with the learned potential PET-OMat"}, "defect_in_r²SCAN": {"supercell_vectors_Å": [[-5.009, -6.231, -5.396], [5.009, -6.231, 5.396], [-5.01, -6.231, 5.398]], "the_16_nearest_atoms_from_the_guest_by_charge_Å": {"+2": [["N", -0.92, -1.52, -0.95], ["N", -0.93, 0.05, 1.78], ["N", -0.96, 1.55, -0.9], ["N", 1.43, 1.53, 0.86], ["N", 1.48, -1.49, 0.87], ["Al", 1.09, -1.72, -1.02], ["Al", 1.07, 0.02, 2.01], ["Al", 1.05, 1.76, -1.01], ["N", 1.48, 0.02, -1.75], ["Ga", -1.69, -1.63, 0.93], ["Al", -1.67, 1.65, 0.94], ["Al", -1.67, 0.01, -1.91], ["Al", 0.92, -3.09, 1.79], ["Al", 0.9, 0.02, -3.59], ["Al", 0.92, 3.13, 1.79], ["N", -0.96, 3.12, 1.81]], "0": [["N", -0.18, 1.68, 0.99], ["N", -0.04, 0.08, -2.04], ["N", -0.06, -1.72, 1.1], ["N", 2.19, 0.03, 0.03], ["Ga", -1.99, -1.03, -0.6], ["Al", 1.7, 1.65, 0.98], ["Al", 1.78, -1.62, 1.0], ["Al", 1.8, 0.04, -1.9], ["Al", -0.78, -3.06, 0.04], ["Al", -0.78, -1.51, -2.68], ["Al", -0.87, 3.09, 0.04], ["Al", -0.88, 1.56, 2.69], ["Al", -0.86, 1.57, -2.7], ["Al", -0.86, -1.55, 2.73], ["N", -3.48, -0.02, -0.01], ["N", -0.3, 3.12, -1.77]], "-2, not settled": [["N", -0.19, -1.75, 1.05], ["N", -0.19, 1.75, 1.04], ["N", -0.16, 0.0, -2.05], ["N", 2.06, 0.0, 0.01], ["Ga", -2.19, 0.0, -0.09], ["Al", 1.65, 1.67, 0.99], ["Al", 1.65, -1.67, 0.99], ["Al", 1.68, 0.0, -1.94], ["Al", -1.11, -2.98, 0.02], ["Al", -1.11, 2.99, 0.02], ["Al", -1.1, -1.48, -2.63], ["Al", -1.11, 1.48, -2.63], ["Al", -1.1, -1.54, 2.63], ["Al", -1.09, 1.54, 2.63], ["N", -0.52, -3.07, -1.77], ["N", -0.52, 3.07, -1.77]]}}}, "notes": {"on all the methods": ["Charges from +2 to −4 were calculated, in a supercell of 64 atoms whose images lie 9.6 Å apart. There, at one mean-value k-point, away from Γ, VASP relaxed 164 defect structures with PBEsol, and then, with r²SCAN, the best at each charge that the defect held. A relaxation stops, often at its first step in the second functional, once it is predicted to gain under 4 meV more in the first or 8 meV in the second (16 after its first step), and that gain is counted. One that runs out of steps may have up to 50 meV left. The size correction (after Kumagai and Oba) uses a static permittivity of 8.0 to 9.3 by axis. Of the structures in PBEsol, 72 began from random places, at charges of +2, +1, 0, −1, −2 and −3, and one of these came to no usable end. Where PBEsol left other forms near the best there, the lowest few were relaxed in r²SCAN too. Last, twelve in PBEsol began from the best structure of a nearby charge, which led to a lower state at a charge of 0. That stage, with its finds carried to nearby charges, lowered the first supercell's own state by 0.29 eV at 0.", "Only its likeliest places and some random ones were calculated, so a lower one may have been missed.", "A guest that takes a host atom's site, and leaves that atom between the others, can count as this defect too, but the search often misses such forms. The values aren't compared with those of the two as separate defects, which may cost less.", "Only the nearest neighbours are listed, so longer bonds may be left out.", "Every value leaves out spin–orbit coupling, which in r²SCAN hardly changes the host's gap.", "The host was relaxed with its symmetry kept. On a coarser k-mesh that both codes took, VASP's gap with the supercell's PAW files differs from our DFT code's in HSE06 by −0.008 eV (−0.2%), and in DD-RSH-CAM by −0.045 eV (−0.7%). The conduction-band bottom is set by our DFT code's gap, so depths below it from VASP's cells would change by as much against VASP's own.", "DD-RSH-CAM's share of exact exchange comes from the electronic permittivity in r²SCAN, and wasn't made self-consistent. Fitted to the screening in the random-phase approximation on r²SCAN's bands, its inverse range is 1.44 Å⁻¹.", "The search can still miss a lower structure. In 91 settled defects of a random sample, twelve further random starting structures at each charge that they held lowered the least energy at some Fermi level by over 0.1 eV in 11, in r²SCAN's first supercell. The median of those falls was 0.4 eV (17% of the gap), and the largest 1.9 eV. Counting unstable charges too, 27 of 424 states fell by over 0.1 eV. This record's values include no such further random structures.", "At a charge of 0, the search's last stage replaced its earlier state, for a gain of under 0.5 eV. That earlier state could still be the lower in a larger supercell or a hybrid.", "To scale any error here, 0.1 eV is 1.9% of this crystal's gap in HSE06. The tests and other runs of ours that the methods' notes cite mostly used earlier builds of the programs."], "on r²SCAN": ["Aligned by the mean electrostatic potential, HSE06's valence-band top lies 0.63 eV below r²SCAN's, and its conduction-band bottom 0.11 eV above r²SCAN's, whose gap is 4.48 eV with the supercell's settings. Unless it is said below, a deep level stays put while those edges move, so its depth changes by that edge's shift.", "With r²SCAN, VASP also relaxed the states that are stable or nearly so in a larger supercell, of 128 atoms whose images lie 11.8 Å apart, and corrected them likewise. That changed their energies by −0.04 eV at +2, +0.05 eV at +1, −0.03 eV at +1 with the electron trapped, +0.08 eV at 0, +0.30 eV at −1 and +0.37 eV at −2. The results include those changes, while the structures and the relaxation that follows a capture are the first cell's. Any other charge takes the change of the nearest one that was repeated without a trapped carrier. Counting from the valence-band top, the first cell alone gave (+2/0) at 4.10 eV; (0/−1) at 4.94 eV; (−1/−2) at 5.05 eV. Not all of that is settled. A still larger cell might move (0/−2) by up to as much again, either way.", "The level (+2/0) takes more than one electron at once (negative U), and there the charge +1 lies 0.13 eV higher with its electron self-trapped (and its self-interaction taken out).", "At a charge of +2, it has 6 N at 2.01 to 2.29 Å and 3 Al at 2.28 Å. At a charge of 0, it has 4 N at 1.96 to 2.19 Å and 1 Ga at 2.32 Å, and one Ga atom has moved 1.6 Å away from it. At a charge of −2, with two unpaired electrons and 43% of the atoms' spin on one Ga, it has 4 N at 2.05 Å and 1 Ga at 2.19 Å, and one Ga atom has moved 1.1 Å away from it.", "At a charge of −4 it or the atoms near it can rearrange, but the best such structure that was found misses being stable by 0.77 eV where it comes nearest: it has 3 N at 1.99 Å and 1 Ga at 2.25 Å, and one N atom has moved 1.9 Å away from it.", "These energies put the crystal 2 meV per atom above its competing phases of other formulas, which is within the functional's error, so it is taken as level with them, which narrows the chemical potentials' range or fixes them. From its element at 0 K, whatever else that would form, it costs 0.71 eV less.", "The following capture's numbers are only for information, and aren't settled, since one of its two states is never stable. At a charge of +1 the defect can capture a hole from the valence-band top, which frees 4.29 eV. The atoms then move, by 2.5 amu^½ Å in mass-weighted distance, and give 1.61 eV to phonons, so the emission peaks at 2.68 eV. Of that relaxation, 0.21 eV is the correction for the cell's size, mostly for the ions' polarisation beyond it. The motion and its forces are only those within the cell. By the forces that set off that motion, the phonons' mean energy is 61 meV, and so the Huang–Rhys factor is 26. That makes the band 0.74 eV wide at half its height in the cold, and 0.81 eV at 300 K. The two states' parabolas cross 1.1 eV up, which is the classical barrier to capture without light. Any error in HSE06's gap passes into these energies. This capture is at the level (+2/+1), 4.29 eV above the valence-band top and 0.94 eV below the conduction-band bottom. That isn't among the levels above, since the state at a charge of +1 misses being stable by 0.13 eV where it comes nearest. In that state the electron traps itself. 38% of its orbital is on one Ga, with 43% in all on three N nearby. The Ga's 4 bonds to N, of 1.89 to 2.03 Å, lengthen by between 0.04 and 0.31 Å.", "The spin isn't settled, since in the first supercell, with no unpaired electrons the charge of −2 lies only about 0.10 eV higher than with two. At a charge of −2 the defect has more electrons than its kind usually holds. The extra electrons may be trapped on the host's atoms beside it, and no run shows whether they would be lower if trapped far away.", "At a charge of −2, but for the move of the conduction-band bottom to HSE06's, electrons are bound hardly more deeply than in the perfect crystal, if at all, and may lie on the host. So that charge isn't counted. Whether a charge more negative than 0 is stable isn't known, since that turns on an energy that this method can't give.", "These numbers aren't settled, and are only for information. With the Fermi level at the valence-band top, the formation energy came out at 13.15 eV at a charge of −1, 18.27 eV at −2, 23.99 eV at −3 and 29.50 eV at −4. Counted from the valence-band top, the runs put the level (0/−2) at 5.14 eV.", "With the Fermi level at the valence-band top, the formation energy is 3.95 eV at a charge of +1. By these runs that charge is never stable.", "N₂ is taken as no richer than at 1000 K and 1 bar, and all else is at 0 K. With the Fermi level less than 0.17 eV above the valence-band top its energy is below zero, so it would form until it had pushed the Fermi level back.", "HSE06 often makes so wide a gap too narrow, by a few tenths of an eV or, in the widest, by over 2 eV, so levels may lie further from one edge or both than is given, and one just inside the true gap may be missed. The edges' error also passes into the formation energies of charged states, and of those with a shallow or localised carrier.", "The chemical potentials rest on energies at 0 K in r²SCAN, by our DFT code, of the elements, the host and any competing phases, each relaxed within its symmetry and searched for lower magnetic states in small cells. Those phases were picked from lists of known and predicted crystals by earlier calculations and learned potentials' estimates, so one may have been missed. Unmeasured cells that seem to be only the host with a little of the guest weren't counted.", "The potentials depend on a compound of which our lists have no measured structure. If it isn't really so stable, the defect would usually cost less."], "on HSE06": ["Our DFT code then relaxed the perfect cell and nine of the defect's structures in HSE06, on the same lattice. The perfect cell's atoms moved by up to 0.01 Å, which gained 0.01 eV, and the defect's structures were given the same moves beforehand. The valence-band top and the gap of 5.23 eV are HSE06's by our DFT code for the crystal's own cell, whose atoms were relaxed likewise, but on a k-mesh and with its symmetry kept. That hardly changed the gap.", "The study in r²SCAN has these doubts. At a charge of −2, but for the move of the conduction-band bottom to HSE06's, electrons are bound hardly more deeply than in the perfect crystal, if at all, and may lie on the host. So that charge isn't counted. Whether a charge more negative than 0 is stable isn't known, since that turns on an energy that this method can't give. The hybrid started only from its structures, so a level beside a charge of −2 isn't settled here either.", "A charge more negative than 0 would be unusual for this defect, and isn't counted.", "At each structure's end our DFT code searched for a lower electronic state, with the net spin free. The atoms were held in that search, so it can miss a state that is lower only once they have moved. For the states that count it found none more than 0.03 eV lower.", "With r²SCAN, VASP also relaxed the states that are stable or nearly so in a larger supercell, of 128 atoms whose images lie 11.8 Å apart, and corrected them likewise. That changed their energies by −0.04 eV at +2, −0.03 eV at +1, +0.08 eV at 0, +0.30 eV at −1 and +0.37 eV at −2. HSE06 wasn't run in that cell, and its energies at those charges are given the same changes. A still larger cell might move a level by up to as much again, either way. Any other charge takes the change of the nearest one that was repeated without a trapped carrier. Where its own electron is spread and not trapped, that state takes the change of the one without it.", "As the Fermi level rises through the gap, the defect's charge seems to go from +2 to 0, then −2. (+2/0) lies 4.19 eV above the valence-band top and 1.04 eV below the conduction-band bottom. It takes more than one electron at once (negative U), and there the charge +1 lies 0.45 eV higher. (0/−2) isn't settled, and came out 5.09 eV above the valence-band top and 0.14 eV below the conduction-band bottom. It takes more than one electron at once, but there the charge −1 lies 0.01 eV higher, so near that a negative U isn't shown.", "Counting from the valence-band top, the study from r²SCAN's energies, in the same gap, has (+2/0) at 4.16 eV; (0/−2) at 5.14 eV. Not all of that study's levels are settled.", "At a charge of +2, it has 6 N at 2.01 to 2.29 Å and 3 Al at 2.29 Å. At a charge of 0, it has 4 N at 1.97 to 2.19 Å and 1 Ga at 2.33 Å, and one Ga atom has moved 1.7 Å away from it. At a charge of −2, with two unpaired electrons and 31% of the atoms' spin on one Ga, it has 4 N at 2.05 Å and 1 Ga at 2.18 Å, and one Ga atom has moved 1.1 Å away from it.", "At a charge of −4 it can rearrange, but the best such structure that was found misses being stable by 0.47 eV where it comes nearest: it has 3 N at 1.98 to 2.01 Å and 1 Ga at 2.27 Å, and one N atom has moved 1.9 Å away from it.", "The defect's own relaxation in HSE06 gained 0.01 eV at +2, 0.02 eV at +1, 0.04 eV at 0, 0.02 eV at −1, 0.02 eV at −2, 0.02 eV at −3 and 0.02 eV at −4.", "The following capture's numbers are only for information, and aren't settled, since one of its two states isn't counted as stable. At a charge of 0 the defect can capture a hole from the valence-band top, which frees 3.74 eV. The atoms then rearrange, by 18.9 amu^½ Å in mass-weighted distance, and give 1.34 eV to phonons, so the emission peaks at 2.40 eV. Of that relaxation, 0.19 eV is the correction for the cell's size, mostly for the ions' polarisation beyond it. The motion and its forces are only those within the cell. An atom moves by 1.5 Å or more, even to the nearest copy of the final structure. Any error in HSE06's gap passes into these energies. So this capture's relaxation probably includes a step from one well to another, which one pair of parabolas doesn't describe, and no phonon energy, Huang–Rhys factor, barrier or width is given. This capture is at the level (+1/0), 3.74 eV above the valence-band top and 1.49 eV below the conduction-band bottom. That isn't among the levels above, since the state at a charge of +1 misses being stable by 0.45 eV where it comes nearest. In that state, with one unpaired electron and 57% of the atoms' spin on one Ga and two N, it has 6 N at 2.01 to 2.42 Å, 1 Ga at 2.30 Å and 2 Al at 2.34 Å.", "That near the conduction-band bottom, and at so high a charge, (0/−2) may not lie in the gap at all, given the error of the correction for the cell's size. At a charge of −2 the defect has more electrons than its kind usually holds. The extra electrons may be trapped on the host's atoms beside it, and no run shows whether they would be lower if trapped far away.", "HSE06 often makes so wide a gap too narrow, by a few tenths of an eV or, in the widest, by over 2 eV, so levels may lie further from one edge or both than is given, and one just inside the true gap may be missed."], "on DD-RSH-CAM": ["Our DFT code then relaxed the perfect cell and nine of the defect's structures in DD-RSH-CAM, on the same lattice. The perfect cell's atoms moved by up to 0.01 Å, which gained 0.00 eV, and the defect's structures were given the same moves beforehand. The valence-band top and the gap of 5.99 eV are DD-RSH-CAM's by our DFT code for the crystal's own cell, whose atoms were relaxed likewise, but on a k-mesh and with its symmetry kept. That hardly changed the gap. DD-RSH-CAM's share of exact exchange falls from 100% at short range to 23% at long range, which is the inverse of the crystal's electronic permittivity, and is half way between at 0.3 Å.", "The study in r²SCAN has these doubts. At a charge of −2, but for the move of the conduction-band bottom to HSE06's, electrons are bound hardly more deeply than in the perfect crystal, if at all, and may lie on the host. So that charge isn't counted. Whether a charge more negative than 0 is stable isn't known, since that turns on an energy that this method can't give. The hybrid started only from its structures, so a level beside a charge of −2 isn't settled here either.", "A charge more negative than 0 would be unusual for this defect, and isn't counted.", "At each structure's end our DFT code searched for a lower electronic state, with the net spin free. The atoms were held in that search, so it can miss a state that is lower only once they have moved. For the states that count it found none more than 0.03 eV lower.", "With r²SCAN, VASP also relaxed the states that are stable or nearly so in a larger supercell, of 128 atoms whose images lie 11.8 Å apart, and corrected them likewise. That changed their energies by −0.04 eV at +2, −0.03 eV at +1, +0.08 eV at 0, +0.30 eV at −1 and +0.37 eV at −2. DD-RSH-CAM wasn't run in that cell, and its energies at those charges are given the same changes. A still larger cell might move a level by up to as much again, either way. Any other charge takes the change of the nearest one that was repeated without a trapped carrier. Where its own electron is spread and not trapped, that state takes the change of the one without it.", "As the Fermi level rises through the gap, the defect's charge seems to go from +2 to 0, then −2. (+2/0) lies 4.86 eV above the valence-band top and 1.12 eV below the conduction-band bottom. It takes more than one electron at once (negative U), and there the charge +1 lies 0.45 eV higher. (0/−2) isn't settled, and came out 5.69 eV above the valence-band top and 0.30 eV below the conduction-band bottom. It takes more than one electron at once, but there the charge −1 lies 0.01 eV higher, so near that a negative U isn't shown.", "Counting from the valence-band top, the study from r²SCAN's energies, in HSE06's gap of 5.2 eV, has (+2/0) at 4.16 eV; (0/−2) at 5.14 eV. That puts (+2/0) 1.07 eV and (0/−2) 0.09 eV below HSE06's conduction-band bottom. Not all of that study's levels are settled.", "At a charge of +2, it has 6 N at 2.00 to 2.29 Å and 3 Al at 2.28 Å. At a charge of 0, it has 4 N at 1.97 to 2.18 Å and 1 Ga at 2.34 Å, and one Ga atom has moved 1.7 Å away from it. At a charge of −2, with two unpaired electrons and 30% of the atoms' spin on one Ga, it has 4 N at 2.05 Å and 1 Ga at 2.18 Å, and one Ga atom has moved 1.1 Å away from it.", "At a charge of −4 it can rearrange, but the best such structure that was found misses being stable by 0.28 eV where it comes nearest: it has 3 N at 1.98 to 2.01 Å and 1 Ga at 2.28 Å, and one N atom has moved 1.9 Å away from it.", "The defect's own relaxation in DD-RSH-CAM gained 0.01 eV at +2, 0.03 eV at +1, 0.05 eV at 0, 0.03 eV at −1, 0.03 eV at −2, 0.03 eV at −3 and 0.04 eV at −4.", "The following capture's numbers are only for information, and aren't settled, since one of its two states isn't counted as stable. At a charge of 0 the defect can capture a hole from the valence-band top, which frees 4.42 eV. The atoms then rearrange, by 19.1 amu^½ Å in mass-weighted distance, and give 1.38 eV to phonons, so the emission peaks at 3.04 eV. Of that relaxation, 0.19 eV is the correction for the cell's size, mostly for the ions' polarisation beyond it. The motion and its forces are only those within the cell. An atom moves by 1.5 Å or more, even to the nearest copy of the final structure. Any error in DD-RSH-CAM's gap passes into these energies. So this capture's relaxation probably includes a step from one well to another, which one pair of parabolas doesn't describe, and no phonon energy, Huang–Rhys factor, barrier or width is given. This capture is at the level (+1/0), 4.42 eV above the valence-band top and 1.57 eV below the conduction-band bottom. That isn't among the levels above, since the state at a charge of +1 misses being stable by 0.45 eV where it comes nearest. In that state, with one unpaired electron and 57% of the atoms' spin on one Ga and two N, it has 6 N at 2.01 to 2.43 Å, 1 Ga at 2.31 Å and 2 Al at 2.34 Å.", "That near the conduction-band bottom, and at so high a charge, (0/−2) may not lie in the gap at all, given the error of the correction for the cell's size. At a charge of −2 the defect has more electrons than its kind usually holds. The extra electrons may be trapped on the host's atoms beside it, and no run shows whether they would be lower if trapped far away."]}, "run_times": ["HSE06 single point, with a search for lower states, in our DFT code, 2 runs (64 to 65 atoms): 99 to 121 s each on 8 vCPUs (AMD EPYC).", "HSE06 relaxation, with a search for lower states, in our DFT code, 11 runs (64 to 65 atoms): 53 to 744 s each on 8 vCPUs (AMD EPYC, Intel Xeon).", "HSE06 band edges of the host in our DFT code (16 atoms): 16 s on 16 vCPUs (AMD EPYC).", "HSE06 relaxation of the host's own cell in our DFT code (16 atoms): 155 s on 8 vCPUs (Intel Xeon).", "HSE06 band edges of the host in our DFT code (16 atoms): 84 s on 8 vCPUs (Intel Xeon).", "DD-RSH-CAM single point, with a search for lower states, in our DFT code, 2 runs (64 to 65 atoms): 124 to 337 s each on 8 vCPUs (AMD EPYC).", "DD-RSH-CAM relaxation, with a search for lower states, in our DFT code, 11 runs (64 to 65 atoms): 70 to 1,633 s each on 8 vCPUs (AMD EPYC, Intel Xeon).", "DD-RSH-CAM band edges of the host in our DFT code (16 atoms): 28 s on 16 vCPUs (AMD EPYC).", "DD-RSH-CAM relaxation of the host's own cell in our DFT code (16 atoms): 94 s on 8 vCPUs (AMD EPYC).", "DD-RSH-CAM band edges of the host in our DFT code (16 atoms): 79 s on 8 vCPUs (AMD EPYC).", "HSE06 single point of a reference in our DFT code (2 atoms): 24 s on 8 vCPUs (AMD EPYC).", "r²SCAN single point, with a search for lower states, in our DFT code, 4 runs (64 to 65 atoms): 20 to 117 s each on 8 vCPUs (AMD EPYC, Intel Xeon).", "r²SCAN single point of a reference in our DFT code (2 atoms): 3 s on 8 vCPUs (AMD EPYC)."]}